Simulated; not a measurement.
{"material": "amorphous SiO₂/largely crystalline HfO₂ with an oxide layer of 50% Ge and 50% In", "family": "dipole layers between amorphous silica and largely crystalline hafnia", "design": {"dopant": "In", "codopant": "Ge", "share": 50}, "added_cations_1e14_per_cm2": {"Ge": 3.63, "In": 3.63}, "method": "Learned potentials made this structure. NEP89 quenched the two films, and PET-MAD relaxed them, and then, with every mass set to 25 u, melted the middle of the stack at 5000 K, held it at 3200 K for 4.5 ps, cooled it to 1400 K in 9 ps and then to 100 K, and relaxed it. r²SCAN at 500 eV (PAW, Γ point, dipole correction) then relaxed it for up to 12 steps, towards 0.12 eV/Å. Atoms tagged 0 stayed where the potentials put them, and those tagged 2 moved as one body. The undoped stacks' and crystalline oxides' values were calculated beforehand in the DFT code, with the same PAW files. A threshold shift is the vacuum step of a blank, which is the same stack with a layer of HfO₂, less this stack's.", "check_against_measurements": "This method missed its check: for six elements, differences between mean shifts were 0.32 V off, where 0.25 was allowed and predicting no change gives 0.44. That supports a large change's direction, and not its size. The other quantities are unchecked. No measured shift was compared for Ge. No measured shift was compared for In.", "limits": "There is no silicon channel, gate metal or fixed charge, and the layer was put at the interface by hand. The potentials have no explicit long-range electrostatics. PET-MAD's energies favour large dipoles more than r²SCAN's do, so it probably exaggerates differences between layers. The slab's free faces can set its gap. The melt's height is fixed by an assumed volume for each oxide, which the added thickness mostly repeats.", "note": "This is one small glass. Its step scatters from glass to glass by 0.6 to 1.2 V, depending on the layer, so only the mean of many is a prediction. A state's shares are as the DFT code divides it among the atoms, and another division would give other shares.", "zero_of_the_shifts": "The blank only adds HfO₂ to HfO₂, which should shift nothing, yet its vacuum step lies 0.26 ± 0.05 V from that of the stack with no layer, for an unknown cause. So the zero of these shifts is unsure by about that much, and those from the blank were mostly more negative than the measured ones. This layer's mean shift is negative from the blank and positive from the stack with no layer, so the calculation doesn't show which way it moves a threshold.", "threshold_shift_of_all_cells_V": {"mean": -0.031, "standard_error": 0.067, "cells": 126, "mean_from_the_stack_with_no_layer": 0.234}, "r2SCAN": {"vacuum_step_hafnia_less_silica_eV": -1.787, "slab_gap_eV": 3.172, "highest_filled_state_shares": {"Si": 0.0, "O": 0.94, "Hf": 0.06, "In": 0.0, "Ge": 0.0}, "lowest_empty_state_shares": {"Si": 0.04, "O": 0.53, "Hf": 0.05, "In": 0.36, "Ge": 0.02}, "threshold_shift_V": 0.093, "largest_force_left_eV_per_angstrom": 0.112, "dopants": {"Ge": {"effective_coordination_number": 4.46, "oxygen_bond_angstrom": 1.796, "share_of_its_oxygens_on_Si": 0.44, "share_of_its_oxygens_on_Hf": 0.5}, "In": {"effective_coordination_number": 4.33, "oxygen_bond_angstrom": 2.101, "share_of_its_oxygens_on_Si": 0.62, "share_of_its_oxygens_on_Hf": 0.38}}, "Si_O_Si_bridges": 39, "oxygens_on_one_Si": 18, "O_O_bonds": 0}, "structure_from_the_learned_potentials": {"cell_angstrom": [10.5, 10.5, 29.0], "elements": "Si O O O O O Si O O O O O Si Si O Si O O O Si O O O Si O Si Si Si O O Si Si O Si Si Si O O O Si Si O Si O O Si O O O O O Si O Si O O O O Si O Si O Si O O O O O O O O O O O O O O O Hf Hf O O O O O Hf Hf Hf Hf O O O O O O O Hf O Hf Hf O Hf O Hf Hf O O O O O Hf O O O O O O Hf O O O Hf O O Hf Hf O Hf O O Hf O Hf Hf O Hf O O O O O O Hf Hf O O O O O In O Ge O In O O Ge O In In Ge O Ge O O O", "tags": "1101111100111111100001001000011101100010000010000010101010100010111001111112221212212121112122112122222122211121121221121211111222122122111222111111111111111111111111", "positions_angstrom": [[9.534, 0.973, 11.585], [4.027, 4.622, 12.542], [5.498, 1.942, 7.742], [5.112, 7.496, 11.579], [8.392, 2.023, 12.087], [3.538, 8.252, 9.674], [2.61, 6.96, 9.353], [7.747, 3.37, 15.309], [8.62, 5.064, 6.643], [3.021, 6.167, 7.949], [3.773, 1.742, 12.488], [7.602, 4.119, 10.597], [4.908, 8.619, 10.479], [7.191, 2.988, 11.659], [5.118, 3.039, 14.698], [10.47, 5.552, 12.659], [7.87, 6.666, 11.61], [2.45, 4.68, 5.74], [6.457, 4.384, 7.971], [3.416, 8.642, 6.204], [3.221, 0.674, 7.382], [8.396, 5.975, 9.073], [1.993, 8.897, 7.0], [6.089, 3.212, 6.92], [0.15, 3.643, 15.863], [8.752, 9.887, 7.265], [2.376, 6.126, 6.434], [6.188, 8.374, 7.754], [5.011, 3.895, 5.917], [3.775, 1.6, 9.848], [2.817, 5.71, 12.252], [4.605, 1.214, 11.188], [9.232, 0.253, 5.965], [8.433, 5.518, 10.604], [1.78, 3.639, 15.912], [0.744, 7.982, 7.526], [3.233, 3.182, 7.735], [9.786, 8.64, 7.437], [1.104, 7.536, 9.061], [7.53, 5.58, 7.758], [8.826, 3.444, 6.544], [0.48, 1.343, 7.583], [0.002, 1.269, 6.023], [3.533, 9.895, 5.173], [2.682, 5.999, 10.658], [3.462, 3.5, 6.136], [7.404, 2.807, 6.072], [4.726, 8.61, 7.137], [8.807, 0.345, 8.584], [3.287, 2.171, 5.229], [6.126, 5.523, 14.787], [3.953, 1.818, 8.284], [9.012, 9.96, 11.499], [2.821, 0.724, 5.776], [0.436, 0.751, 15.542], [9.991, 2.781, 5.616], [5.989, 2.057, 11.139], [9.069, 2.975, 8.086], [6.443, 3.942, 14.519], [6.768, 6.92, 7.336], [9.789, 1.638, 8.643], [0.836, 6.633, 6.596], [0.533, 0.141, 14.049], [7.237, 9.408, 7.091], [4.823, 10.114, 11.165], [10.178, 1.648, 10.225], [1.449, 4.942, 12.697], [3.229, 7.18, 5.522], [1.272, 0.677, 5.262], [9.927, 5.243, 11.166], [6.743, 3.944, 12.909], [6.097, 8.616, 9.355], [6.322, 5.348, 20.006], [9.194, 5.46, 19.91], [8.558, 5.662, 16.501], [10.056, 5.384, 23.778], [1.999, 5.389, 23.817], [7.568, 3.641, 22.009], [2.331, 8.565, 18.472], [0.851, 0.134, 23.398], [2.187, 8.661, 16.285], [10.094, 3.633, 21.82], [2.001, 8.883, 23.817], [8.937, 8.956, 20.206], [4.801, 5.395, 23.759], [10.235, 0.028, 19.658], [3.432, 8.888, 22.282], [2.49, 2.162, 18.697], [5.141, 3.67, 19.759], [3.793, 3.75, 18.289], [4.803, 1.895, 23.76], [3.636, 8.839, 20.053], [10.093, 7.135, 21.821], [4.842, 7.14, 21.8], [8.894, 1.847, 20.202], [3.75, 1.907, 20.193], [8.684, 5.391, 22.305], [0.929, 10.237, 17.855], [8.684, 1.891, 22.304], [0.852, 7.136, 23.399], [7.57, 7.143, 22.009], [6.092, 0.143, 23.392], [4.801, 8.893, 23.756], [2.576, 0.19, 16.128], [0.853, 3.635, 23.399], [2.313, 0.135, 21.999], [4.841, 3.638, 21.804], [3.764, 6.917, 18.155], [6.488, 3.579, 18.127], [6.11, 8.923, 19.685], [6.094, 3.642, 23.392], [3.667, 5.373, 20.137], [2.082, 10.109, 14.03], [7.241, 5.393, 23.822], [6.692, 6.782, 18.013], [2.316, 3.638, 22.002], [10.057, 8.892, 23.776], [9.62, 9.814, 16.576], [1.365, 6.69, 18.736], [2.003, 1.885, 23.817], [1.444, 4.044, 18.945], [6.094, 7.143, 23.389], [4.48, 0.387, 15.58], [2.221, 2.241, 16.698], [5.236, 7.143, 19.593], [10.224, 3.481, 19.748], [0.885, 1.75, 19.813], [3.433, 1.888, 22.285], [7.244, 1.894, 23.827], [7.566, 0.145, 22.01], [7.702, 5.137, 18.432], [7.241, 8.894, 23.823], [3.432, 5.39, 22.284], [5.024, 0.034, 19.622], [2.313, 7.138, 21.997], [8.684, 8.894, 22.303], [5.429, 8.519, 16.333], [7.702, 10.044, 15.874], [8.996, 3.435, 18.195], [4.84, 0.141, 21.804], [10.061, 1.885, 23.773], [10.092, 0.132, 21.818], [10.073, 7.419, 19.55], [7.574, 1.868, 18.554], [10.116, 9.282, 14.357], [2.355, 3.254, 14.436], [9.622, 8.152, 17.677], [3.064, 6.948, 13.253], [6.214, 1.806, 20.004], [1.745, 7.996, 14.322], [0.953, 8.868, 19.949], [9.184, 4.422, 15.42], [0.164, 1.03, 12.777], [6.967, 7.216, 15.99], [8.979, 0.47, 18.07], [3.391, 0.167, 18.161], [3.811, 3.147, 13.519], [0.141, 7.155, 12.979], [8.888, 8.37, 12.752], [6.19, 6.514, 12.905], [5.946, 10.157, 16.281], [9.438, 4.959, 13.767], [2.692, 5.376, 18.411], [2.297, 5.012, 16.593], [6.11, 0.566, 17.824], [7.405, 7.791, 14.037]]}, "structure_after_r2SCAN": {"cell_angstrom": [10.5, 10.5, 29.0], "elements": "Si O O O O O Si O O O O O Si Si O Si O O O Si O O O Si O Si Si Si O O Si Si O Si Si Si O O O Si Si O Si O O Si O O O O O Si O Si O O O O Si O Si O Si O O O O O O O O O O O O O O O Hf Hf O O O O O Hf Hf Hf Hf O O O O O O O Hf O Hf Hf O Hf O Hf Hf O O O O O Hf O O O O O O Hf O O O Hf O O Hf Hf O Hf O O Hf O Hf Hf O Hf O O O O O O Hf Hf O O O O O In O Ge O In O O Ge O In In Ge O Ge O O O", "tags": "1101111100111111100001001000011101100010000010000010101010100010111001111112221212212121112122112122222122211121121221121211111222122122111222111111111111111111111111", "positions_angstrom": [[9.583, 0.911, 11.54], [4.069, 4.484, 12.425], [5.498, 1.942, 7.742], [5.154, 7.407, 11.534], [8.436, 1.928, 12.097], [3.539, 8.219, 9.69], [2.605, 6.941, 9.348], [7.791, 3.27, 15.23], [8.62, 5.064, 6.643], [3.021, 6.167, 7.949], [3.869, 1.625, 12.477], [7.693, 4.005, 10.56], [4.928, 8.557, 10.469], [7.248, 2.891, 11.623], [5.146, 2.987, 14.668], [10.532, 5.469, 12.6], [7.925, 6.546, 11.6], [2.45, 4.68, 5.74], [6.457, 4.384, 7.971], [3.416, 8.642, 6.204], [3.221, 0.674, 7.382], [8.406, 5.943, 9.068], [1.993, 8.897, 7.0], [6.089, 3.212, 6.92], [0.177, 3.488, 15.755], [8.752, 9.887, 7.265], [2.376, 6.126, 6.434], [6.188, 8.374, 7.754], [5.011, 3.895, 5.917], [3.806, 1.561, 9.843], [2.871, 5.593, 12.193], [4.666, 1.138, 11.151], [9.232, 0.253, 5.965], [8.491, 5.42, 10.572], [1.806, 3.503, 15.785], [0.744, 7.982, 7.526], [3.233, 3.182, 7.735], [9.786, 8.64, 7.437], [1.105, 7.532, 9.063], [7.53, 5.58, 7.758], [8.826, 3.444, 6.544], [0.48, 1.343, 7.583], [0.002, 1.269, 6.023], [3.533, 9.895, 5.173], [2.689, 5.944, 10.622], [3.462, 3.5, 6.136], [7.404, 2.807, 6.072], [4.726, 8.61, 7.137], [8.807, 0.345, 8.584], [3.287, 2.171, 5.229], [6.202, 5.444, 14.733], [3.953, 1.818, 8.284], [9.08, 9.894, 11.428], [2.821, 0.724, 5.776], [0.53, 0.639, 15.417], [9.991, 2.781, 5.616], [6.058, 1.962, 11.078], [9.069, 2.975, 8.086], [6.484, 3.863, 14.464], [6.768, 6.92, 7.336], [9.789, 1.638, 8.643], [0.836, 6.633, 6.596], [0.601, 0.025, 13.927], [7.237, 9.408, 7.091], [4.862, 10.043, 11.149], [10.202, 1.647, 10.209], [1.502, 4.842, 12.657], [3.229, 7.18, 5.522], [1.272, 0.677, 5.262], [10.0, 5.171, 11.103], [6.764, 3.848, 12.853], [6.111, 8.583, 9.35], [6.284, 5.201, 19.868], [9.17, 5.326, 19.769], [8.612, 5.559, 16.436], [10.032, 5.248, 23.624], [1.975, 5.253, 23.664], [7.543, 3.505, 21.856], [2.309, 8.439, 18.333], [0.827, -0.002, 23.244], [2.203, 8.572, 16.172], [10.069, 3.497, 21.667], [1.976, 8.747, 23.664], [8.914, 8.823, 20.044], [4.776, 5.259, 23.605], [10.208, -0.1, 19.514], [3.407, 8.752, 22.129], [2.45, 2.012, 18.567], [5.112, 3.517, 19.606], [3.755, 3.595, 18.156], [4.778, 1.759, 23.607], [3.615, 8.717, 19.9], [10.069, 6.999, 21.668], [4.818, 7.004, 21.647], [8.864, 1.721, 20.053], [3.724, 1.753, 20.04], [8.66, 5.255, 22.152], [0.931, 10.149, 17.755], [8.659, 1.755, 22.151], [0.827, 7.0, 23.246], [7.545, 7.007, 21.856], [6.068, 0.007, 23.239], [4.777, 8.757, 23.603], [2.659, 0.092, 15.978], [0.828, 3.499, 23.246], [2.289, -0.001, 21.846], [4.817, 3.502, 21.651], [3.743, 6.787, 18.012], [6.451, 3.44, 17.982], [6.09, 8.788, 19.561], [6.069, 3.506, 23.238], [3.626, 5.241, 19.981], [2.135, 9.955, 13.886], [7.217, 5.257, 23.668], [6.705, 6.67, 17.913], [2.291, 3.502, 21.849], [10.032, 8.756, 23.623], [9.659, 9.744, 16.421], [1.332, 6.553, 18.575], [1.979, 1.749, 23.663], [1.408, 3.902, 18.784], [6.069, 7.007, 23.236], [4.545, 0.294, 15.398], [2.258, 2.112, 16.564], [5.213, 7.011, 19.451], [10.196, 3.354, 19.603], [0.853, 1.63, 19.692], [3.408, 1.752, 22.132], [7.22, 1.758, 23.674], [7.541, 0.009, 21.857], [7.664, 4.99, 18.313], [7.217, 8.758, 23.669], [3.407, 5.254, 22.131], [5.018, -0.102, 19.466], [2.288, 7.002, 21.844], [8.659, 8.758, 22.15], [5.484, 8.418, 16.198], [7.742, 9.989, 15.709], [8.966, 3.304, 18.05], [4.816, 0.005, 21.65], [10.037, 1.749, 23.62], [10.067, -0.004, 21.664], [10.037, 7.286, 19.379], [7.555, 1.737, 18.407], [10.133, 9.214, 14.239], [2.384, 3.113, 14.317], [9.625, 8.077, 17.501], [3.174, 6.785, 13.234], [6.194, 1.67, 19.861], [1.828, 7.867, 14.23], [0.917, 8.721, 19.792], [9.227, 4.318, 15.349], [0.252, 0.957, 12.686], [7.062, 7.152, 15.923], [8.982, 0.369, 17.92], [3.41, 0.026, 17.985], [3.874, 3.051, 13.457], [0.22, 7.071, 12.91], [8.94, 8.282, 12.653], [6.232, 6.454, 12.875], [5.996, 10.053, 16.113], [9.495, 4.896, 13.714], [2.666, 5.243, 18.263], [2.313, 4.888, 16.446], [6.118, 0.421, 17.682], [7.485, 7.714, 13.976]]}, "run_times": ["melt and quench of 2 cells with the learned potential PET-MAD, 64 runs (166 atoms): 2,093 to 8,731 s each on 4 vCPUs (AMD EPYC, Intel Xeon).", "r²SCAN relaxation, 128 runs (166 atoms): 123 to 1,197 s each on 16 vCPUs (AMD EPYC, Intel Xeon).", "HSE06 single point, 4 runs (166 atoms): 577 to 977 s each on 16 vCPUs (AMD EPYC, Intel Xeon)."]}